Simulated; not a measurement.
{"formula": "C11H21N3", "space_group": "Cc", "property": "electric field gradients and quadrupole couplings", "method": {"name": "r²SCAN+rVV10", "program": "dft", "known_error": "In our tests on 74 crystals, 83 quadrupole couplings of various elements lay typically 10% from the measured ones, and within 25% four times in five, though small ones can be far off."}, "notes": ["The gradients are for atoms at rest. Vzz is the tensor's principal value of largest size. A coupling is the size of eQVzz/h, for the isotope's tabulated quadrupole moment Q (Stone, IAEA, INDC(NDS)-0833, 2021). A site's number counts its element's sites in the structure's order.", "Our tests had no ²H, and no ¹⁴N in a molecule. Where water or a CH₃, NH₃ or NH₄ group turns, a measured coupling is an average, and can be far smaller.", "The remaining notes are on the crystal's structure and ground state.", "In a crystal of molecules, the gap in r²SCAN+rVV10 was typically 35 to 45% narrower than by G₀W₀ in our tests."], "caution": "Some of these results are doubtful; see the notes after them.", "structure": {"cell": {"a": 7.376, "b": 16.506, "c": 8.994, "beta": 92.91}, "sites": [["C", "4a", 0, -0.0004, 0], ["C", "4a", 0.0605, 0.4867, 0.6511], ["C", "4a", 0.1097, 0.3438, 0.8987], ["C", "4a", 0.1075, 0.2249, 0.5244], ["C", "4a", 0.1541, 0.1368, 0.2126], ["C", "4a", 0.1891, 0.0367, 1.004], ["C", "4a", 0.2073, 0.0982, 0.8791], ["C", "4a", 0.2058, 0.3167, 0.3169], ["C", "4a", 0.248, 0.2409, 0.4091], ["C", "4a", 0.4272, 0.073, 0.2021], ["C", "4a", 0.4471, 0.1316, 0.3066], ["H", "4a", 0.0204, 0.4512, 0.1765], ["H", "4a", 0.0765, 0.4838, 0.5308], ["H", "4a", 0.0906, 0.3494, 1.018], ["H", "4a", 0.0952, 0.2786, 0.5942], ["H", "4a", 0.0753, 0.3125, 0.2547], ["H", "4a", 0.1064, 0.146, 0.8891], ["H", "4a", 0.1465, 0.2806, 0.8786], ["H", "4a", 0.1494, 0.1739, 0.5952], ["H", "4a", 0.1932, 0.4751, 0.7057], ["H", "4a", 0.1853, 0.0685, 0.7715], ["H", "4a", 0.225, 0.3812, 0.8711], ["H", "4a", 0.202, 0.3689, 0.3913], ["H", "4a", 0.2863, 0.0122, 0.4888], ["H", "4a", 0.3105, 0.3274, 0.2374], ["H", "4a", 0.3425, 0.1254, 0.885], ["H", "4a", 0.3767, 0.2523, 0.4708], ["H", "4a", 0.3981, 0.4532, 0.5067], ["H", "4a", 0.4476, 0.2969, 0.7407], ["H", "4a", 0.4736, 0.2889, 0.9735], ["H", "4a", 0.4841, 0.4576, 0.0923], ["H", "4a", 0.4786, 0.4659, 0.8959], ["N", "4a", 0.2454, 0.0738, 0.1474], ["N", "4a", 0.2784, 0.1701, 0.3159], ["N", "4a", 0.4864, 0.3438, 0.677]], "relaxed_in": "r²SCAN+rVV10", "starting_structure": "a measured one from the Crystallography Open Database"}, "values": {"sites": {"C1": {"Vzz_1e21_V_per_m2": 0.89, "asymmetry": 0.83}, "C2": {"Vzz_1e21_V_per_m2": 0.75, "asymmetry": 0.7}, "C3": {"Vzz_1e21_V_per_m2": 0.82, "asymmetry": 0.68}, "C4": {"Vzz_1e21_V_per_m2": 0.64, "asymmetry": 0.6}, "C5": {"Vzz_1e21_V_per_m2": -1.94, "asymmetry": 0.13}, "C6": {"Vzz_1e21_V_per_m2": 3.14, "asymmetry": 0.26}, "C7": {"Vzz_1e21_V_per_m2": 0.57, "asymmetry": 0.33}, "C8": {"Vzz_1e21_V_per_m2": 0.49, "asymmetry": 0.5}, "C9": {"Vzz_1e21_V_per_m2": 3.19, "asymmetry": 0.45}, "C10": {"Vzz_1e21_V_per_m2": 2.06, "asymmetry": 0.76}, "C11": {"Vzz_1e21_V_per_m2": 2.1, "asymmetry": 0.82}, "H1": {"Vzz_1e21_V_per_m2": 2.78, "asymmetry": 0.02, "isotope": "2H", "quadrupole_coupling_size_MHz": 0.192, "highest_NQR_line_MHz": 0.145}, "H2": {"Vzz_1e21_V_per_m2": 2.75, "asymmetry": 0.03, "isotope": "2H", "quadrupole_coupling_size_MHz": 0.19, "highest_NQR_line_MHz": 0.144}, "H3": {"Vzz_1e21_V_per_m2": 2.81, "asymmetry": 0.03, "isotope": "2H", "quadrupole_coupling_size_MHz": 0.194, "highest_NQR_line_MHz": 0.147}, "H4": {"Vzz_1e21_V_per_m2": 2.74, "asymmetry": 0.03, "isotope": "2H", "quadrupole_coupling_size_MHz": 0.189, "highest_NQR_line_MHz": 0.143}, "H5": {"Vzz_1e21_V_per_m2": 2.82, "asymmetry": 0.04, "isotope": "2H", "quadrupole_coupling_size_MHz": 0.195, "highest_NQR_line_MHz": 0.148}, "H6": {"Vzz_1e21_V_per_m2": 2.8, "asymmetry": 0.02, "isotope": "2H", "quadrupole_coupling_size_MHz": 0.194, "highest_NQR_line_MHz": 0.146}, "H7": {"Vzz_1e21_V_per_m2": 2.75, "asymmetry": 0.03, "isotope": "2H", "quadrupole_coupling_size_MHz": 0.19, "highest_NQR_line_MHz": 0.144}, "H8": {"Vzz_1e21_V_per_m2": 2.82, "asymmetry": 0.03, "isotope": "2H", "quadrupole_coupling_size_MHz": 0.195, "highest_NQR_line_MHz": 0.148}, "H9": {"Vzz_1e21_V_per_m2": 2.8, "asymmetry": 0.04, "isotope": "2H", "quadrupole_coupling_size_MHz": 0.194, "highest_NQR_line_MHz": 0.147}, "H10": {"Vzz_1e21_V_per_m2": 2.82, "asymmetry": 0.02, "isotope": "2H", "quadrupole_coupling_size_MHz": 0.195, "highest_NQR_line_MHz": 0.147}, "H11": {"Vzz_1e21_V_per_m2": 2.79, "asymmetry": 0.05, "isotope": "2H", "quadrupole_coupling_size_MHz": 0.193, "highest_NQR_line_MHz": 0.147}, "H12": {"Vzz_1e21_V_per_m2": 2.82, "asymmetry": 0.02, "isotope": "2H", "quadrupole_coupling_size_MHz": 0.195, "highest_NQR_line_MHz": 0.147}, "H13": {"Vzz_1e21_V_per_m2": 2.65, "asymmetry": 0.06, "isotope": "2H", "quadrupole_coupling_size_MHz": 0.183, "highest_NQR_line_MHz": 0.14}, "H14": {"Vzz_1e21_V_per_m2": 2.8, "asymmetry": 0.03, "isotope": "2H", "quadrupole_coupling_size_MHz": 0.193, "highest_NQR_line_MHz": 0.146}, "H15": {"Vzz_1e21_V_per_m2": 2.8, "asymmetry": 0.03, "isotope": "2H", "quadrupole_coupling_size_MHz": 0.194, "highest_NQR_line_MHz": 0.147}, "H16": {"Vzz_1e21_V_per_m2": 2.59, "asymmetry": 0.04, "isotope": "2H", "quadrupole_coupling_size_MHz": 0.179, "highest_NQR_line_MHz": 0.136}, "H17": {"Vzz_1e21_V_per_m2": 2.83, "asymmetry": 0.04, "isotope": "2H", "quadrupole_coupling_size_MHz": 0.195, "highest_NQR_line_MHz": 0.149}, "H18": {"Vzz_1e21_V_per_m2": 3.89, "asymmetry": 0.07, "isotope": "2H", "quadrupole_coupling_size_MHz": 0.269, "highest_NQR_line_MHz": 0.206}, "H19": {"Vzz_1e21_V_per_m2": 2.82, "asymmetry": 0.04, "isotope": "2H", "quadrupole_coupling_size_MHz": 0.195, "highest_NQR_line_MHz": 0.148}, "H20": {"Vzz_1e21_V_per_m2": 2.83, "asymmetry": 0.04, "isotope": "2H", "quadrupole_coupling_size_MHz": 0.196, "highest_NQR_line_MHz": 0.148}, "H21": {"Vzz_1e21_V_per_m2": 2.73, "asymmetry": 0.04, "isotope": "2H", "quadrupole_coupling_size_MHz": 0.189, "highest_NQR_line_MHz": 0.144}, "N1": {"Vzz_1e21_V_per_m2": -8.53, "asymmetry": 0.04, "Vzz_axis": "at 82° to its shortest bond (to C)", "isotope": "14N", "quadrupole_coupling_size_MHz": 4.22, "highest_NQR_line_MHz": 3.2}, "N2": {"Vzz_1e21_V_per_m2": -8.6, "asymmetry": 0.03, "Vzz_axis": "at 87° to its shortest bond (to C)", "isotope": "14N", "quadrupole_coupling_size_MHz": 4.25, "highest_NQR_line_MHz": 3.22}, "N3": {"Vzz_1e21_V_per_m2": 5.92, "asymmetry": 0.28, "Vzz_axis": "at 36° to the line to its nearest atom, an H", "isotope": "14N", "quadrupole_coupling_size_MHz": 2.93, "highest_NQR_line_MHz": 2.4}}}, "ground_state": {"method": "r²SCAN+rVV10", "program": "dft", "energy_above_hull_meV_per_atom": 101, "magnetic_order": "none"}, "notes_on_the_results": {"notes": ["By Löwdin's projections, N1's p orbital along the axis of Vzz holds 1.58 electrons, and the two across it 1.17 each on average; N2's p orbital along the axis of Vzz holds 1.58 electrons, and the two across it 1.18 each on average; N3's p orbital along the axis of Vzz holds 1.17 electrons, and the two across it 1.53 each on average. These counts move charge from anions to cations, so they compare only between sites with like neighbours, and to about 0.03 electron. In our tests such counts followed large changes of a gradient, but not always those of about 10%.", "Where the asymmetry is near 1, Vzz's sign and axis say little.", "The remaining notes are on the crystal's structure and ground state.", "Its volume ends 7% smaller than in the measured structure from which it began. The calculation leaves out thermal and zero-point expansion."]}, "run_times": {"this_property": ["r²SCAN+rVV10 single point with electric field gradients (70 atoms, 80 k-points): 20 s on 16 vCPUs (AMD EPYC).", "r²SCAN+rVV10 single point (70 atoms, 80 k-points): 27 s on 16 vCPUs (AMD EPYC).", "Together these used 13 vCPU-minutes."]}}